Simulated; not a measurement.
{"formula": "PdPt4InGe", "space_group": "P4/mmm", "property": "plasma frequency and Fermi velocity", "method": {"name": "r²SCAN", "program": "The DFT code and BoltzTraP2 26.3.1", "known_error": "In our tests on 28 metals, its plasma frequencies missed the measured ones by 13% in the median and were mostly too high, most of all in the magnets Fe and FeSn, at 1.7 and 2.6 times the measured."}, "notes": ["BoltzTraP2 interpolated the bands from 175 irreducible k-points. The sums over the Fermi surface are at 300 K, without spin–orbit coupling. The plasma frequency is Drude's, unscreened. All electrons are taken to have one mean free path λ, which isn't calculated. Correlations that make electrons heavier are left out."], "structure": {"cell": {"a": 3.991, "c": 7.151}, "sites": [["Pd", "1a", 0, 0, 0], ["Pt", "4i", 0, 0.5, 0.2863], ["In", "1c", 0.5, 0.5, 0], ["Ge", "1b", 0, 0, 0.5]], "relaxed_in": "r²SCAN", "starting_structure": "a calculated one from the Open Quantum Materials Database"}, "values": {"plasma_frequency_eV": 4.9, "rms_fermi_velocity_1e5_m_per_s": 6.64, "resistivity_times_mean_free_path_1e-16_ohm_m2": 14.6, "lowest_plasma_frequency_eV": 4.5, "highest_plasma_frequency_eV": 5.09, "resistivity_times_mean_free_path_along_best_axis_1e-16_ohm_m2": 13.5, "resistivity_times_mean_free_path_along_worst_axis_1e-16_ohm_m2": 17.4}, "ground_state": {"method": "r²SCAN", "program": "dft", "energy_above_hull_meV_per_atom": 0, "magnetic_order": "none"}, "notes_on_the_results": {"notes": ["The plasma frequency is 5.09 eV in the ab plane and 4.50 along c, with a root mean square of 4.90. On their own k-mesh, these sums have 0.34 states per eV and atom at the Fermi level.", "The resistivity times λ is 13.5 × 10⁻¹⁶ Ω m² in the ab plane and 17.4 along c, with a harmonic mean of 14.6."]}, "run_times": {"this_property": ["r²SCAN single point with band energies, 2 runs (7 atoms, 384 k-points): 15 s (bands at 175 k-points) and 17 s (bands at 75 k-points) on 4 vCPUs (AMD EPYC).", "r²SCAN single point with band energies (7 atoms, 384 k-points, bands at 320 k-points): 12 s on 16 vCPUs (AMD EPYC).", "BoltzTraP2, band interpolation and Boltzmann transport, 2 runs (7 atoms): 8 s (6 bands, 175 irreducible k-points) and 10 s (5 bands, 75 irreducible k-points) on 4 vCPUs (AMD EPYC).", "Together these used 6.5 vCPU-minutes."]}}